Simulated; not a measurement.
{"fragment": "Si2H6", "formula": "Si2H6", "covered_by": "acac*, 3 in the cell, or 1.9 a nm²", "abbreviations": {"acac": "acetylacetonate, C5H7O2"}, "face": "NiSi(111)", "about": "Part of a network of reactions for the thermal atomic layer deposition of NiSi on itself. The slab was cut from the crystal at rev-vdW-DF2's lattice (a = 5.156, b = 3.364, c = 5.600 Å), and is 8.2 Å thick, with its lowest 57% of atoms held and Ni and Si outermost. In rev-vdW-DF2 it had the lowest surface energy, by only 1 to 3%, of 39 endings of 9 low-index faces that aren't polar, each in its smallest cell, at chemical potentials midway between those of the film's equilibria with its two neighbouring solids. In rev-vdW-DF2's tests of this slab with Cl, CO and an adatom, a finer k-mesh than the energies' moved an energy of adsorption by up to 0.01 eV (0.8%), a wider cell (where the site was the same) by 0.009 eV (0.7%), and more held layers by 0.03 eV (2.3%), where the percentages are of those energies' mean size.", "method": "Plane-wave PAW DFT in our DFT code. rev-vdW-DF2 made the structures and vibrations, from starts that learned potentials proposed, and r²SCAN+rVV10, optB88-vdW and RPBE are single points on those structures. optB88-vdW is close kin to rev-vdW-DF2, so their agreement shows little. RPBE has no dispersion, so it binds large fragments too weakly, to the slab and to each other. A star marks what is adsorbed. Energies are electronic, with no zero-point energy unless they say so. PET-MAD ran with D3 dispersion. The slab is Ni56Si64, with its lowest 68 atoms held, in a cell of 1.54 nm² by 27.5 Å, with a dipole correction. Its k-mesh is 2×2 shifted for structures and 3×3 shifted for energies, which are extrapolated from a Gaussian smearing of 0.2 eV. Each energy had a search for lower electronic states. rev-vdW-DF2's also tested for a magnet, and the other methods have spin only where it found one. In a bond or a structure the slab's atoms are marked (s) and the layer's (l), and z is from the slab's highest atom under the layer alone. Atoms count as bonded within 1.22 times the sum of their covalent radii plus 0.1 Å, and hollows of different stacking aren't told apart. Wavenumbers are with the slab held still, so by the reduced mass the stretch of a bond to one of its atoms is too low, by up to about half where that atom is much the lighter. The layer is held still too, so the stretch of a heavy atom's bond to one of its light atoms can be several times too low. The layer's copies are spectators, and whatever the equation names is added to them. Every structure has that same count, which stay whole on the slab but are arranged anew, and its energy is taken against the layer alone, as its own search arranged it, which needn't be the lowest way. What is added can squeeze the spectators into the rest of a small cell, which can cost more than on a wide face at this coverage. Only a metal atom that is added, bare or in a complex, may bond to spectators, and not if one of its ligands is their like. Any other bond to one counts as another species, and so as another step. Whether such a layer would form, or last at a process's temperature, isn't tested here.", "the_layer_alone_in_rev-vdW-DF2": {"copies_by_their_bonds": {"C to 1 Ni; C to 1 Si; O to 1 Si (×2)": 2, "C to 1 Si (×2); O to 1 Ni; O to 1 Si": 1}}, "known_errors": ["Against 9 binding energies of H, O and small molecules on Ru, Rh and Ir, derived from measurements, the mean absolute error was 0.33 eV (29% of the mean size) in rev-vdW-DF2, 0.49 (43%) in r²SCAN+rVV10, 0.33 (29%) in optB88-vdW and 0.29 (25%) in RPBE. In rev-vdW-DF2, all of them were too strong. RPBE's error is mostly that of NH₃ and two alkanes, which it binds too weakly or not at all. In rev-vdW-DF2, 7 differences between them of over 0.2 eV (0.61 on average) were 25% off, and 100% had the right sign. So rev-vdW-DF2 missed our pass mark (0.2 eV and 25%, with differences under 50% off and 85% right in sign). Trends between faces are barely tested. No measured case had a halogen, a precursor or a large ligand, or was on Mo or a compound.", "That check is of clean faces. Among spectators only two values were checked, water's binding among O on Ru and CO's barrier to burning among O on Rh (with 0.44 of a layer, against the measured 0.5), and the mean absolute error was 0.18 eV (20% of the mean size) in rev-vdW-DF2, 0.33 (37%) in r²SCAN+rVV10, 0.18 (21%) in optB88-vdW and 0.27 (30%) in RPBE. These are too few for a pass.", "A lower arrangement may exist. A fragment that is no step's reactant has seldom had such a start.", "Of 161 random states and tops on covered faces, a search twice as long from another seed found one lower by over 0.1 eV for 29 (18%), by 1.12 eV at most, and only a higher one for 25. It found one for 1 of the 2 that had none.", "In 14 random cases with no spin in the narrower cells, VASP's r²SCAN+rVV10 gave the saddles' heights over their two ends within 0.008 eV of this program's on average (1.0% of their mean size), and 0.04 eV at worst."], "search": "The learned potential PET-MAD relaxed 56 starts, and then 32 changes to the lowest. The starts brought the free molecule down onto the layer or into a hole in it, or took its poses from the clean face, so a lower form may lie behind a barrier. Another learned potential relaxed the lowest again. DFT relaxed 5 of the proposed structures.", "reaction": "Si2H6(g) → Si2H6*", "its_energy_eV": {"covered": {"rev-vdW-DF2": -0.46, "r²SCAN+rVV10": -0.45, "optB88-vdW": -0.59, "RPBE": 0.27, "range": "0.86 eV, 194% of their mean size (0.14 eV without RPBE)", "signs": "differ, but only by RPBE's"}, "clean": {"rev-vdW-DF2": -0.45, "r²SCAN+rVV10": -0.6, "optB88-vdW": -0.31, "RPBE": 0.38}}, "rise_from_the_clean_face_eV": {"rev-vdW-DF2": 0.0, "r²SCAN+rVV10": 0.15, "optB88-vdW": -0.28, "RPBE": -0.1, "range": "0.43 eV, 325% of their mean size (0.43 eV without RPBE)", "signs": "differ"}, "entrance": "PET-MAD pressed the molecule through the layer onto the slab and lifted it off in several ways, and DFT relaxed only the highest point of the lowest one or two, with the height of its centre held and springs that keep its bonds from stretching far, which can raise it. A point whose layer then moved by over 0.8 Å is passed over, so the easiest way in may be lower. It lay 6.4 Å from the slab, and at -0.07 eV against the free molecule in rev-vdW-DF2. So no clear barrier over the gas was seen, but the potential may hide one further in. The layer moved by up to 0.3 Å in that relaxation, so a point further in may lie higher.", "in_rev-vdW-DF2": {"bonded": "it lies clear of the slab", "bonded_on_the_clean_face": "Si to 2 Ni and 1 Si; H to 1 Ni (×2)", "bonds_to_the_slab_Å": "none, and the nearest contact is 2.91 Å", "own_bonds_Å": {"Si1–H2": 1.5, "Si1–H3": 1.5, "Si1–H4": 1.49, "Si1–Si5": 2.35, "Si5–H6": 1.5, "Si5–H7": 1.5, "Si5–H8": 1.5}, "bader_charge_e": -0.02, "bader_charges_e": {"Si1": 1.94, "H2": -0.65, "H3": -0.65, "H4": -0.64, "Si5": 1.92, "H6": -0.64, "H7": -0.65, "H8": -0.65}, "work_function_eV": {"the_layer_alone": 3.85, "with_it": 3.92}, "wavenumbers_cm-1": "41 47 55 66 78 118 186 364 369 419 596 609 798 876 882 905 918 920 2110 2123 2131 2136 2150 2178", "to_the_nearest_spectators_Å": ["H4–O(l) 2.74", "Si5–H(l) 2.97", "Si1–H(l) 3.41"], "structure_Å": "Si1 0.00 0.00 4.02; H2 -1.16 0.87 4.38; H3 0.33 -0.83 5.22; H4 -0.39 -0.91 2.91; Si5 1.85 1.34 3.49; H6 1.65 2.09 2.21; H7 3.09 0.50 3.39; H8 2.06 2.34 4.59; O(l) -2.61 -1.96 1.68; H(l) 4.34 2.66 2.55; H(l) 1.17 -2.96 2.81"}, "notes": ["Some of the clean face's values are from a cell of another width.", "Si2H6* is bound differently on the clean face (Si to 2 Ni and 1 Si; H to 1 Ni (×2)), so the two faces' values are of unlike states."], "doubts": ["Some of these results are doubtful; see the notes after them."], "notes_on_the_results": {"doubts": ["In rev-vdW-DF2 3 of 5 starts of Si2H6* on the clean face didn't stay as they were. The lowest of those became SiH3SiH2* + H*, 0.91 eV below the given state, which may be short-lived."]}, "run_times": ["a search for a fragment's layers with the learned potential PET-MAD (190 atoms): 1,984 s on 16 vCPUs (AMD EPYC).", "anneals by molecular dynamics, and relaxations with a learned potential, and not DFT (162 atoms): 159 s on one shared H100.", "relaxations with a learned potential, and not DFT, 2 runs (162 to 170 atoms): 2 s each on one shared H100.", "rev-vdW-DF2 relaxation of a slab in our DFT code, 9 runs (162 to 170 atoms): 160 to 822 s each on 16 vCPUs (AMD EPYC, Intel Xeon).", "rev-vdW-DF2 single point on a slab in our DFT code, with a search for lower electronic states, 6 runs (162 to 170 atoms): 69 to 1,114 s each on 16 vCPUs (AMD EPYC).", "a search for a fragment's poses with the learned potential PET-MAD (128 atoms): 842 s on 16 vCPUs (Intel Xeon).", "a search for a fragment's poses among spectators with the learned potential PET-MAD (170 atoms): 2,034 s on 16 vCPUs (AMD EPYC).", "r²SCAN+rVV10 single point on a slab in our DFT code, with a search for lower electronic states, 4 runs (162 to 170 atoms): 275 to 442 s each on 16 vCPUs (AMD EPYC, Intel Xeon).", "optB88-vdW single point on a slab in our DFT code, with a search for lower electronic states, 4 runs (162 to 170 atoms): 117 to 233 s each on 16 vCPUs (AMD EPYC, Intel Xeon).", "RPBE single point on a slab in our DFT code, with a search for lower electronic states, 4 runs (162 to 170 atoms): 87 to 263 s each on 16 vCPUs (AMD EPYC, Intel Xeon).", "rev-vdW-DF2 force constants of an adsorbate by finite differences in our DFT code, 2 runs (170 atoms): 1,039 to 1,079 s each on 16 vCPUs (AMD EPYC).", "rev-vdW-DF2 relaxation with a molecule's height held in our DFT code, with the learned potential PET-MAD choosing the steps, 2 runs (170 atoms): 154 to 456 s each on 16 vCPUs (Intel Xeon)."]}